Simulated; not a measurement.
{"formula": "MgZnSe2", "space_group": "P-4m2", "property": "a dopant's or impurity's charge states, levels and formation energy", "of": {"defect": "La on Zn's site"}, "series": ["Guests on Zn's site in MgZnSe2 (P-4m2)", "La on Zn's site in different crystals"], "results": {"r²SCAN+rVV10": {"method": {"name": "r²SCAN+rVV10 supercell at one k-point, searched from several starting structures in PBEsol, corrected for its size, and set against HSE06's band edges, with the energies of the states that are stable or nearly so from a larger supercell of 96 atoms", "program": "VASP 6.6.1 for the supercells and the alignment of the band edges, and our DFT code for the host's permittivities, gap in HSE06 and competing phases, with our own scripts for the search, the relaxations and the size correction", "known_error": "As it's run here, 16 levels of single donors were 0.12 eV from measured ones on average, or 39% of their mean depth. It gave no value for 4 more, which may be the harder ones. The tests of the method as it's run here weren't blind: the calculation, and our rules for which values count, were refined after results on those cases had been seen, though nothing was fitted to them. With earlier builds and no larger supercell, a blind test missed our pass mark on 20 donors, whose depths were 0.15 eV from measured ones on average (75% of the mean depth). Formation energies were checked only for 8 interstitial 3d metals in Si, and were 0.43 eV (16%) from measured ones on average, and mostly too low.", "formation_energies": "They are VASP's, all raised by 0.03 eV, which is our DFT code's difference from it on single points at a charge of +1, each with its own elements. That is because VASP's PAW files here are lighter."}, "values": {"host_band_gap_in_HSE06_eV": 2.94, "stable_charges": [1, 0], "further_charges_may_be_stable": true, "transition_levels": [{"charges": "+1/0", "above_valence_band_eV": null, "below_conduction_band_eV": null}], "formation_energy_with_fermi_level_at_valence_band_top_eV": {"+1": -0.16, "0": null, "-1": 5.81}, "formation_energy_with_fermi_level_in_mid_gap_eV": 1.31, "growth_for_these_energies": {"favours_the_defect": "most", "chemical_potentials_from_elements_at_0_K_eV": {"La": -3.4, "Zn": -0.01}, "in_equilibrium_with": ["the phases into which the crystal would decompose, in its place", "solid LaZn₁₃ from the Materials Project", "solid ZnSe from the Materials Project", "solid La₂Se₃ (structure by analogy)"]}, "unpaired_electrons": {"+1": 0, "0": 1}}, "bader_charges": {"method": "Bader's partition of r²SCAN+rVV10's density in our DFT code, on VASP's structures and spins, in units of e. They are usually much smaller than formal charges.", "by_the_cell's_charge": {"+1": {"guest": 1.85, "atom_that_it_replaces": 0.85, "nearest_neighbours": [{"element": "Se", "count": 4, "mean_charge": -1.33, "in_the_perfect_crystal": -1.25}]}}}, "second_code": {"method": "Our DFT code repeated the stable states in r²SCAN+rVV10 as single points on VASP's structures and spins, with its own PAW files and its own energies of the elements. It then searched each for a lower electronic state, with the spin free and the atoms held. The structures, the band edges, any change in a larger supercell and any hydrogen-like estimate are taken from the first calculation, so those aren't checked. For a localised carrier only the closed shell at its structure was repeated, since its energy is taken from that.", "formation_energy_from_the_elements_in_mid_gap": {"VASP_eV": -2.11, "dft_eV": -2.08, "difference_as_percent": 1.3}, "search_by_charge": {"+1": "It found no state more than 0.05 eV lower."}}}, "HSE06": {"method": {"name": "HSE06 supercell at one k-point, with the atoms relaxed from where r²SCAN+rVV10 left them after a search in PBEsol, and corrected for its size, with r²SCAN+rVV10's changes of energy in a larger supercell of 96 atoms", "program": "Our DFT code, after the semilocal runs in VASP 6.6.1, with our own scripts for the search, the relaxations and the size correction", "known_error": "As it's run here, 19 levels of single donors were 0.10 eV from measured ones on average, or 32% of their mean depth. It gave no value for 1 more, which may be the harder ones. The tests of the method as it's run here weren't blind: the calculation, and our rules for which values count, were refined after results on those cases had been seen, though nothing was fitted to them. With an earlier build of VASP, no larger supercell and the atoms held, a blind test missed our pass mark on 20 donors, whose depths were 0.13 eV from measured ones on average (59% of the mean depth)."}, "values": {"host_band_gap_eV": 2.94, "stable_charges": null, "transition_levels": [{"charges": "+1/0", "above_valence_band_eV": null, "below_conduction_band_eV": null}]}}, "DD-RSH-CAM": {"method": {"name": "DD-RSH-CAM supercell at one k-point, with the atoms relaxed from where r²SCAN+rVV10 left them after a search in PBEsol, and corrected for its size, with r²SCAN+rVV10's changes of energy in a larger supercell of 96 atoms", "program": "Our DFT code, after the semilocal runs in VASP 6.6.1, with our own scripts for the search, the relaxations and the size correction", "known_error": "As it's run here, 20 levels of single donors were 0.15 eV from measured ones on average, or 50% of their mean depth, and mostly too deep. The tests of the method as it's run here weren't blind: the calculation, and our rules for which values count, were refined after results on those cases had been seen, though nothing was fitted to them. With an earlier build of VASP, no larger supercell and the atoms held, a blind test missed our pass mark on 17 donors, whose depths were 0.19 eV from measured ones on average (79% of the mean depth)."}, "values": {"host_band_gap_eV": 3.75, "stable_charges": null, "transition_levels": [{"charges": "+1/-1", "above_valence_band_eV": null, "below_conduction_band_eV": null}]}}}, "agreement": "This defect has settled charges or levels only in r²SCAN+rVV10, so no other functional confirms them.", "formation_energy_from_the_elements_in_mid_gap": {"about": "The guest comes from its element at 0 K, and any atom that it replaces returns to its own, so no compound limits their chemical potentials. The Fermi level is in the middle of HSE06's gap, and each method has its own lowest charge there. The elements have r²SCAN's structures and magnetic orders in each method, but for weak moments and moves worth under 0.05 eV, and any change that r²SCAN found in a larger supercell is added in each. Unless it's noted otherwise, the r²SCAN and rev-vdW-DF2 values are VASP's, shifted by our DFT code's difference from it on single points in r²SCAN. The HSE06 value comes from the same code and supercells as its levels, with no dispersion forces. The rev-vdW-DF2 value comes from single points in VASP on r²SCAN's structures and spins, at each charge within 0.5 eV of the lowest in r²SCAN. HSE06's and rev-vdW-DF2's formation energies haven't been checked against measurements. HSE06's value rests on elemental La, and a hybrid is poorly suited to a metal with partly filled d bands.", "r²SCAN+rVV10": {"program": "VASP, shifted towards our DFT code", "charge": 1, "energy_eV": -2.08}, "HSE06": {"program": "our DFT code", "charge": 1, "energy_eV": -1.87, "by_charge_with_fermi_level_at_valence_band_top_eV": {"+1": -3.34}}, "rev-vdW-DF2": {"program": "VASP, shifted towards our DFT code", "charge": 1, "energy_eV": -1.62}, "agreement": {"on_the_sign": "they agree", "spread_eV": 0.46, "spread_as_percent_of_the_mean_size": 25}}, "explaining_quantities": {"about": "These are for the first supercell, and the charges that came out stable, except those whose energy is only an estimate. Each functional relaxes from the last one's structure, and stops once it's predicted to gain under 8 meV more (16 in r²SCAN, after its first step), so distances may be a few hundredths of an Å off its own minimum, or still the last one's. One k-point can split bonds that should be equal, by as much as 6% for a soft centre in a narrow gap, and so a splitting of that size doesn't show a real distortion. A guest's move off its site may be false too. Orbitals are Kohn–Sham ones at the supercell's one k-point, which misses the band edges, and count from that functional's own valence-band top with no correction for the cell's charge, so they aren't transition levels. The nearest atoms needn't all be bonded.", "host_band_edges_on_r²SCAN+rVV10's_structure_with_the_mean_potentials_aligned": {"r²SCAN+rVV10": {"valence_band_top_eV": 0.0, "conduction_band_bottom_eV": 2.42}, "HSE06": {"valence_band_top_eV": -0.35, "conduction_band_bottom_eV": 2.6}}, "host_static_permittivity_in_r²SCAN_principal_values": [7.8, 8.1, 8.1], "r²SCAN+rVV10": {"moments_and_shares": "within VASP's atomic spheres", "nearest_atoms_of_the_replaced_atom_Å": {"Se": [2.47, 2.47, 2.47, 2.47]}, "by_charge": {"+1": {"no_atom_moved_in_this_functional": true, "nearest_atoms_Å": {"Se": [2.84, 2.84, 2.85, 2.85]}, "guest_off_its_site_Å": 0.03, "largest_move_of_a_host_atom_Å": 0.4, "the_cell's_moment_μB": 0, "highest_filled_orbital": {"eV": -0.28, "percent_on_the_guest": 1}, "lowest_empty_orbital": {"eV": 3.02, "percent_on_the_guest": 78}}, "0": {"is_settled": false, "nearest_atoms_Å": {"Se": [2.95, 2.95, 2.95, 2.96]}, "guest_off_its_site_Å": 0.03, "largest_move_of_a_host_atom_Å": 0.51, "percent_of_the_trapped_carrier_on_the_guest": 96}}}, "HSE06": {"moments_and_shares": "Hirshfeld's and Voronoi's, in our DFT code", "nearest_atoms_of_the_replaced_atom_Å": {"Se": [2.47, 2.47, 2.47, 2.47]}, "by_charge": {"+1": {"is_settled": false, "nearest_atoms_Å": {"Se": [2.81, 2.81, 2.82, 2.82]}, "guest_off_its_site_Å": 0.02, "largest_move_of_a_host_atom_Å": 0.37, "the_cell's_moment_μB": 0, "highest_filled_orbital": {"eV": -0.3, "percent_on_the_guest": 0}, "lowest_empty_orbital": {"eV": 3.75, "percent_on_the_guest": 33}}}}, "DD-RSH-CAM": {"moments_and_shares": "Hirshfeld's and Voronoi's, in our DFT code", "nearest_atoms_of_the_replaced_atom_Å": {"Se": [2.48, 2.48, 2.48, 2.48]}, "by_charge": {"+1": {"is_settled": false, "nearest_atoms_Å": {"Se": [2.83, 2.83, 2.84, 2.84]}, "guest_off_its_site_Å": 0.02, "largest_move_of_a_host_atom_Å": 0.38, "the_cell's_moment_μB": 0, "highest_filled_orbital": {"eV": -0.31, "percent_on_the_guest": 0}, "lowest_empty_orbital": {"eV": 4.46, "percent_on_the_guest": 42}}, "-1": {"is_settled": false, "nearest_atoms_Å": {"Se": [2.84, 2.85, 2.86, 2.95], "Zn": [3.03]}, "guest_off_its_site_Å": 0.22, "largest_move_of_a_host_atom_Å": 1.35, "the_cell's_moment_μB": 0, "highest_filled_orbital": {"eV": 2.2, "percent_on_the_guest": 12}, "lowest_empty_orbital": {"eV": 4.68, "percent_on_the_guest": 25}}}}}, "structure": {"host": {"relaxed_in": "r²SCAN+rVV10", "relaxed_by": "our DFT code", "cell": {"a": 4.081, "c": 5.816}, "sites": [["Mg", "1a", 0, 0, 0], ["Zn", "1c", 0.5, 0.5, 0.5], ["Se", "2g", 0, 0.5, 0.2628]], "starting_structure": "an ordered model of a disordered alloy, made by putting other elements into a structure from the Materials Project or the Crystallography Open Database and relaxing it with the learned potential PET-OMat"}, "defect_in_r²SCAN+rVV10": {"supercell_vectors_Å": [[-4.081, -8.161, -5.816], [4.081, -8.161, 5.816], [-8.161, 4.081, 5.816]], "the_16_nearest_atoms_from_the_guest_by_charge_Å": {"+1": [["Se", 0.0, 2.35, 1.59], ["Se", 0.0, -2.33, 1.62], ["Se", -2.33, 0.01, -1.63], ["Se", 2.35, 0.02, -1.62], ["Zn", 0.02, -4.16, -0.04], ["Zn", -0.02, 4.18, -0.05], ["Zn", 4.2, 0.04, 0.04], ["Zn", -4.22, -0.01, -0.04], ["Mg", 2.13, -2.1, 2.99], ["Mg", -2.12, -2.08, 3.01], ["Mg", 2.1, -2.1, -3.03], ["Mg", -2.12, 2.12, 3.0], ["Mg", 2.11, 2.14, 3.0], ["Mg", 2.09, 2.13, -3.03], ["Mg", -2.12, -2.09, -3.04], ["Mg", -2.11, 2.1, -3.06]], "0, not settled": [["Se", 0.01, 2.42, 1.68], ["Se", -2.43, 0.01, -1.66], ["Se", 0.01, -2.39, 1.72], ["Se", 2.46, 0.03, -1.66], ["Zn", 0.04, -4.11, 0.01], ["Zn", -0.02, 4.15, -0.01], ["Mg", 2.1, -2.06, -3.0], ["Zn", 4.2, 0.06, 0.05], ["Zn", -4.22, -0.01, -0.03], ["Mg", -2.13, -2.07, -3.01], ["Mg", -2.1, -2.07, 3.04], ["Mg", 2.1, 2.12, -3.01], ["Mg", -2.12, 2.09, -3.02], ["Mg", 2.12, -2.09, 3.02], ["Mg", -2.1, 2.15, 3.01], ["Mg", 2.1, 2.16, 3.02]]}}}, "notes": {"on all the methods": ["Charges from +1 to −1 were calculated, in a supercell of 48 atoms whose images lie 10.8 Å apart. There, at one mean-value k-point, away from Γ, VASP relaxed 37 defect structures with PBEsol, and then, with r²SCAN+rVV10, the best at each charge that the defect held. A relaxation stops, often at its first step in the second functional, once it is predicted to gain under 4 meV more in the first or 8 meV in the second (16 after its first step), and that gain is counted. One that runs out of steps may have up to 50 meV left. The size correction (after Kumagai and Oba) uses a static permittivity of 7.8 to 8.1 by axis. Of the structures in PBEsol, 20 began from random distortions, at charges of +1, 0 and −1. Where PBEsol left other forms near the best there, the lowest few were relaxed in r²SCAN+rVV10 too. Last, four in PBEsol began from the best structure of a nearby charge. That stage, with its finds carried to nearby charges, lowered the first supercell's own state by 0.06 eV at 0. Since the first supercell's size can decide between close structures, two more of them, at a charge of +1, were relaxed in r²SCAN+rVV10 in a larger one too. No clearly lower state came of that.", "Only the nearest neighbours are listed, so longer bonds may be left out.", "Every value leaves out spin–orbit coupling, which in r²SCAN+rVV10 narrows the host's gap by 0.12 eV (5%).", "The host was relaxed with its symmetry kept. On a coarser k-mesh that both codes took, VASP's gap with the supercell's PAW files differs from our DFT code's in HSE06 by −0.015 eV (−0.5%), and in DD-RSH-CAM by −0.023 eV (−0.6%).", "DD-RSH-CAM's share of exact exchange comes from the electronic permittivity in r²SCAN, and wasn't made self-consistent. Fitted to the screening in the random-phase approximation on r²SCAN's bands, its inverse range is 1.19 Å⁻¹.", "The search can still miss a lower structure. In 91 settled defects of a random sample, twelve further random starting structures at each charge that they held lowered the least energy at some Fermi level by over 0.1 eV in 11, in r²SCAN's first supercell. The median of those falls was 0.4 eV (17% of the gap), and the largest 1.9 eV. Counting unstable charges too, 27 of 424 states fell by over 0.1 eV. This record's values include no such further random structures.", "At a charge of 0, the stage with random starts replaced the search's earlier state, for a gain of under 0.5 eV. That earlier state didn't go on to any larger supercell or hybrid, where it could be the lower. ", "To scale any error here, 0.1 eV is 3.4% of this crystal's gap in HSE06. The tests and other runs of ours that the methods' notes cite mostly used earlier builds of the programs."], "on r²SCAN+rVV10": ["Aligned by the mean electrostatic potential, HSE06's valence-band top lies 0.35 eV below r²SCAN+rVV10's, and its conduction-band bottom 0.18 eV above r²SCAN+rVV10's, whose gap is 2.42 eV with the supercell's settings. Unless it is said below, a deep level stays put while those edges move, so its depth changes by that edge's shift.", "With r²SCAN+rVV10, VASP also relaxed the states that are stable or nearly so in a larger supercell, of 96 atoms whose images lie 14.2 Å apart, and corrected them likewise. That changed their energies by +0.04 eV at +1, +0.05 eV at 0, +0.05 eV at 0 with the electron trapped and +0.03 eV at −1. The results include those changes, while the structures are the first cell's. Any other charge takes the change of the nearest one that was repeated without a trapped carrier. Counting from the valence-band top, the first cell alone gave (+1/0) at 2.80 eV. Not all of that is settled.", "It isn't known whether the defect can turn negative.", "At a charge of +1, it has 4 Se at 2.84 Å, where Zn had 4 Se at 2.46 Å. At a charge of 0 the defect has the localised electron. 96% of its orbital is on one La. The La's 4 bonds to Se, of 2.84 Å, lengthen by 0.11 Å.", "At a charge of −1 it or the atoms near it can rearrange, but the best such structure that was found misses being stable by 0.22 eV where it comes nearest: it has 4 Se at 2.84 to 2.96 Å and 1 Zn at 2.98 Å, where Zn had 4 Se at 2.46 Å, and one Zn atom has moved 1.5 Å towards the defect's site.", "These energies put the crystal 29 meV per atom above its competing phases of other formulas, which is within the functional's error, so it is taken as level with them, which narrows the chemical potentials' range or fixes them.", "Where La has a partly filled d or f shell, its levels are less sure, since r²SCAN misplaces such a shell. At a charge of −1 the extra electrons spread widely from each of the search's usual starting structures that settled in PBEsol, whose conduction band lies too low. So three distorted starting structures were relaxed again at a k-point where that band lies 0.62 eV higher. The lowest structure that kept those electrons localised was relaxed in r²SCAN+rVV10 at the usual k-point, and kept them there too.", "These further numbers aren't settled. The distortion that traps the electron costs 0.37 eV, so that its light would peak at 2.44 eV.", "At a charge of 0 the electron settles on La, whose empty 4f levels r²SCAN puts too low, so that charge's energy and levels aren't settled.", "These numbers aren't settled, and are only for information. With the Fermi level at the valence-band top, the formation energy came out at 2.65 eV at a charge of 0. A localised carrier's energy is from an orbital of the distorted cell without it, and moves with its band edge from r²SCAN to HSE06. Counted from the valence-band top, the runs put the level (+1/0) at 2.81 eV.", "With the Fermi level less than 0.16 eV above the valence-band top its energy is below zero, so it would form until it had pushed the Fermi level back.", "The supercell's shape and volume were held, and the strain around this La reaches its images, so the formation energies may be too high or too low.", "HSE06 often makes so wide a gap too narrow, by a few tenths of an eV or, in the widest, by over 2 eV, so levels may lie further from one edge or both than is given, and one just inside the true gap may be missed. The edges' error also passes into the formation energies of charged states, and of those with a shallow or localised carrier.", "The chemical potentials rest on energies at 0 K in r²SCAN+rVV10, by our DFT code, of the elements, the host and any competing phases, each relaxed within its symmetry and searched for lower magnetic states in small cells. Those phases were picked from lists of known and predicted crystals by earlier calculations and learned potentials' estimates, so one may have been missed. Unmeasured cells that seem to be only the host with a little of the guest weren't counted.", "The potentials depend on a compound of which our lists have no measured structure. If it isn't really so stable, the defect would usually cost less."], "on HSE06": ["Our DFT code then relaxed the perfect cell and four of the defect's structures in HSE06, on the same lattice but without dispersion forces. The perfect cell's atoms moved by up to 0.01 Å, which gained 0.00 eV, and the defect's structures were given the same moves beforehand. The valence-band top and the gap of 2.94 eV are HSE06's by our DFT code for the crystal's own cell, whose atoms were relaxed likewise, but on a k-mesh and with its symmetry kept. That hardly changed the gap.", "The study in r²SCAN has these doubts. At a charge of 0 the electron settles on La, whose empty 4f levels r²SCAN puts too low, so that charge's energy and levels aren't settled. The hybrid started only from its structures, so a level beside a charge of 0 isn't settled here either.", "At each structure's end our DFT code searched for a lower electronic state, with the net spin free. The atoms were held in that search, so it can miss a state that is lower only once they have moved. For the states that count it found none more than 0.03 eV lower.", "With r²SCAN+rVV10, VASP also relaxed the states that are stable or nearly so in a larger supercell, of 96 atoms whose images lie 14.2 Å apart, and corrected them likewise. That changed their energies by +0.04 eV at +1, +0.05 eV at 0 and +0.03 eV at −1. HSE06 wasn't run in that cell, and its energies at those charges are given the same changes. Any other charge takes the change of the nearest one that was repeated without a trapped carrier. Where its own electron is spread and not trapped, that state takes the change of the one without it.", "As the Fermi level rises through the gap, the defect's charge seems to go from +1 to 0. (+1/0) is shallow: no deeper state of its electron was found, and a hydrogen-like model with a calculated band mass of 0.18 free-electron masses binds it by roughly 0.038 eV. No negative state was found to be stable in the gap (but no starting structure put a second electron into the first one's distortion).", "Counting from the valence-band top, the study from r²SCAN+rVV10's energies, in the same gap, has (+1/0) at 2.81 eV. That study's energy at a charge of 0 isn't plain r²SCAN's, whose self-interaction tends to spread a carrier. The trapped electron's energy is taken from its orbital, as calculated in the same structure without that carrier. Not all of that study's levels are settled.", "At a charge of +1, it has 4 Se at 2.82 Å, where Zn had 4 Se at 2.47 Å.", "At a charge of −1 it can rearrange, but the best such structure that was found misses being stable by 0.33 eV where it comes nearest: it has 4 Se at 2.84 to 2.96 Å and 1 Zn at 3.02 Å, where Zn had 4 Se at 2.47 Å, and one Zn atom has moved 1.4 Å towards the defect's site.", "The defect's own relaxation in HSE06 gained 0.00 eV at +1, 0.02 eV at 0 and 0.02 eV at −1.", "Where La has a partly filled d or f shell, its levels are less sure, since its starting structures and spins come from semilocal functionals, and a hybrid too can misplace such a shell. At a charge of −1 the extra electrons spread widely from each of the search's usual starting structures that settled in PBEsol, whose conduction band lies too low. So three distorted starting structures were relaxed again at a k-point where that band lies 0.62 eV higher. The lowest structure that kept those electrons localised was relaxed in r²SCAN+rVV10 at the usual k-point, and kept them there too.", "HSE06 often makes so wide a gap too narrow, by a few tenths of an eV or, in the widest, by over 2 eV, so levels may lie further from one edge or both than is given, and one just inside the true gap may be missed."], "on DD-RSH-CAM": ["Our DFT code then relaxed the perfect cell and four of the defect's structures in DD-RSH-CAM, on the same lattice but without dispersion forces. The perfect cell's atoms moved by up to 0.02 Å, which gained 0.04 eV, and the defect's structures were given the same moves beforehand. The valence-band top and the gap of 3.75 eV are DD-RSH-CAM's by our DFT code for the crystal's own cell, whose atoms were relaxed likewise, but on a k-mesh and with its symmetry kept. That widened the gap by 0.01 eV. DD-RSH-CAM's share of exact exchange falls from 100% at short range to 19% at long range, which is the inverse of the crystal's electronic permittivity, and is half way between at 0.4 Å.", "The study in r²SCAN has these doubts. At a charge of 0 the electron settles on La, whose empty 4f levels r²SCAN puts too low, so that charge's energy and levels aren't settled. The hybrid started only from its structures, so a level beside a charge of 0 isn't settled here either.", "At each structure's end our DFT code searched for a lower electronic state, with the net spin free. The atoms were held in that search, so it can miss a state that is lower only once they have moved. For the states that count it found none more than 0.03 eV lower.", "With r²SCAN+rVV10, VASP also relaxed the states that are stable or nearly so in a larger supercell, of 96 atoms whose images lie 14.2 Å apart, and corrected them likewise. That changed their energies by +0.04 eV at +1, +0.05 eV at 0 and +0.03 eV at −1. DD-RSH-CAM wasn't run in that cell, and its energies at those charges are given the same changes. Any other charge takes the change of the nearest one that was repeated without a trapped carrier. Where its own electron is spread and not trapped, that state takes the change of the one without it.", "As the Fermi level rises through the gap, the defect's charge seems to go from +1 to −1. (+1/−1) isn't settled, and came out 3.63 eV above the valence-band top and 0.12 eV below the conduction-band bottom. It takes more than one electron at once, but there the charge 0 lies 0.05 eV higher, so near that a negative U isn't shown.", "Counting from the valence-band top, the study from r²SCAN+rVV10's energies, in HSE06's gap of 2.9 eV, has (+1/0) at 2.81 eV. That puts (+1/0) 0.13 eV below HSE06's conduction-band bottom. That study's energy at a charge of 0 isn't plain r²SCAN's, whose self-interaction tends to spread a carrier. The trapped electron's energy is taken from its orbital, as calculated in the same structure without that carrier. Not all of that study's levels are settled.", "At a charge of +1, it has 4 Se at 2.84 Å, where Zn had 4 Se at 2.47 Å. At a charge of −1, it has 4 Se at 2.84 to 2.95 Å and 1 Zn at 3.03 Å, where Zn had 4 Se at 2.47 Å, and one Zn atom has moved 1.3 Å towards the defect's site.", "The defect's own relaxation in DD-RSH-CAM gained 0.01 eV at +1, 0.03 eV at 0 and 0.05 eV at −1.", "The following capture's numbers are only for information, and aren't settled, since one of its two states isn't counted as stable. At a charge of −1 the defect can capture a hole from the valence-band top, which frees 3.59 eV. The atoms then move, by 16.1 amu^½ Å in mass-weighted distance, and give 1.00 eV to phonons, so the emission peaks at 2.59 eV. Of that relaxation, 0.11 eV is the correction for the cell's size, mostly for the ions' polarisation beyond it. The motion and its forces are only those within the cell. By the forces that set off that motion, the phonons' mean energy is 22 meV, and so the Huang–Rhys factor is 46. That makes the band 0.35 eV wide at half its height in the cold, and 0.55 eV at 300 K. The two states' parabolas cross 1.7 eV up, which is the classical barrier to capture without light. Any error in DD-RSH-CAM's gap passes into these energies. This capture is at the level (0/−1), 3.59 eV above the valence-band top and 0.16 eV below the conduction-band bottom. That isn't among the levels above, since the state at a charge of 0 misses being stable by 0.05 eV where it comes nearest. In that state, with one unpaired electron and 45% of the atoms' spin on one La, it has 4 Se at 2.85 to 2.99 Å, where Zn had 4 Se at 2.47 Å, and lies 0.6 Å off the site, and 2 Se atoms have moved 0.6 to 0.7 Å away from the defect's site.", "Where La has a partly filled d or f shell, its levels are less sure, since its starting structures and spins come from semilocal functionals, and a hybrid too can misplace such a shell. At a charge of −1 the extra electrons spread widely from each of the search's usual starting structures that settled in PBEsol, whose conduction band lies too low. So three distorted starting structures were relaxed again at a k-point where that band lies 0.62 eV higher. The lowest structure that kept those electrons localised was relaxed in r²SCAN+rVV10 at the usual k-point, and kept them there too.", "No starting structure put a second electron into the first one's distortion, so a state with two may lie lower than any here, which would deepen its level or add one.", "This La has its usual valence at a charge of +1, so at −1 the last electrons may be trapped on the host's atoms beside it."]}, "run_times": ["HSE06 single point, with a search for lower states, in our DFT code (48 atoms): 129 s on 8 vCPUs (AMD EPYC).", "HSE06 relaxation, with a search for lower states, in our DFT code, 5 runs (48 atoms): 86 to 747 s each on 8 vCPUs (AMD EPYC, Intel Xeon).", "HSE06 band edges of the host in our DFT code (4 atoms): 5 s on 16 vCPUs (AMD EPYC).", "HSE06 relaxation of the host's own cell in our DFT code (4 atoms): 27 s on 8 vCPUs (Intel Xeon).", "HSE06 band edges of the host in our DFT code (4 atoms): 19 s on 8 vCPUs (Intel Xeon).", "DD-RSH-CAM single point, with a search for lower states, in our DFT code, 2 runs (48 atoms): 221 to 267 s each on 8 vCPUs (AMD EPYC).", "DD-RSH-CAM relaxation, with a search for lower states, in our DFT code, 5 runs (48 atoms): 173 to 1,004 s each on 8 vCPUs (AMD EPYC, Intel Xeon).", "DD-RSH-CAM band edges of the host in our DFT code (4 atoms): 6 s on 16 vCPUs (AMD EPYC).", "DD-RSH-CAM relaxation of the host's own cell in our DFT code (4 atoms): 16 s on 8 vCPUs (Intel Xeon).", "DD-RSH-CAM band edges of the host in our DFT code (4 atoms): 14 s on 8 vCPUs (Intel Xeon).", "HSE06 single point of a reference in our DFT code, 2 runs (2 to 4 atoms): 15 to 62 s each on 8 vCPUs (AMD EPYC).", "r²SCAN+rVV10 single point, with a search for lower states, in our DFT code, 3 runs (48 atoms): 38 to 52 s each on 8 vCPUs (AMD EPYC).", "r²SCAN+rVV10 single point of a reference in our DFT code, 2 runs (2 to 4 atoms): 4 to 6 s each on 8 vCPUs (AMD EPYC)."]}